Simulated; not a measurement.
{"what": "Modifying a surface, as before an etch: Br replaced by F, on Si(100)-(2×1), with one Br on each dimer atom", "coverage": "8 exchanges in the cell, which is 6.8 per nm², or 1 for each (1×1) cell of the unreconstructed face", "series": "The coverage changes, through 1, 2, 4, 6 and 8 in the cell.", "method": "Plane-wave PAW DFT in our DFT code, with a smooth cutoff centred on 570 eV, a Γ-centred 3×3 mesh, a dipole correction, and Gaussian smearing of 0.02 eV, extrapolated to zero. Slabs and gases were relaxed in r²SCAN+rVV10. RPBE, rev-vdW-DF2 and HSE06 are single points on the r²SCAN+rVV10 structures and lattice, and of those only rev-vdW-DF2 has dispersion. The cell keeps the untreated lattice, so a modified layer can be strained. Energies have no zero-point, thermal or spin–orbit terms, and none is a barrier. Each slab's energy had a search for lower electronic states, spin-polarised ones included (a lighter one in HSE06). Each gas is the lowest of a few shapes, in each functional's own lowest spin, which needn't be the measured ground state.", "starting_surface": "Br₈H₁₆Si₅₆, over 118.2 Å². The slab was cut from the bulk crystal, with 7 atomic layers and an H-capped back. The lowest 2 layers and their H are held.", "search": "Basin hopping with short anneals, on the learned potentials PET-MAD-XS and PET-MAD-S (1.6), which have no spin, tried 11,044 structures, with the added atoms on the surface, in its bonds and beneath it. The lowest structures from other starting surfaces and at a lower coverage (repeated at other sites) were also tried here, first on a learned potential. The surface's own atoms could move, but none was added or lost beyond the exchange, which fixes only the net composition. A structure didn't count if a molecule had come off, if two like added atoms had bonded, if one lay among the held atoms, or if it stood over 6 Å above the starting top. DFT calculated 16 of them and relaxed 2, with PET-MAD-S choosing the optimiser's steps. The lowest in this cell needn't be the real surface's form, nor one that it can reach.", "known_errors": "This kind's check against measurements passed for structures, and missed for energies and levels. In r²SCAN+rVV10, 25 bond lengths of adatoms on metals, Si and Ge were off by a mean 1.3% (0.03 Å), and the commonest site was right in all 30 layers, though for I on Ni(100) the lowest structure was a rebuilt one, and not the measured overlayer. It overbound H, O, Cl and I on metals by a mean 12% of the bond to the free atom (0.41 eV in 14 cases, against a mark of 8%), and by 28% in the four with a halogen. On those 14, rev-vdW-DF2 erred by 12% and RPBE by 5%. They take the lowest calculated coverage, which can be below the measured one. In r²SCAN+rVV10, eight changes of a work function, ionisation energy or electron affinity were off by a mean 38% (0.51 eV, against a mark of 25%), and 11 of 12 measured signs were right. The largest error was 87% (2.6 eV), for O on diamond, where the search found a rebuilt layer that the real surface needn't have. No binding energy was checked on a semiconductor. Against nine measured enthalpies of reactions among main-group gases, the bare electronic energies were off by a mean 2% (0.16 eV) in r²SCAN+rVV10, 8% in RPBE, 5% in rev-vdW-DF2 and 2% in HSE06. Against four of tungsten's fluorides, which also lack spin–orbit coupling, r²SCAN+rVV10 overbound by a mean 7% (0.9 eV). Removal energies haven't been checked against measurements, and aren't etch rates. They can jump by several eV between coverages, with how well the hole heals. Of about 1,600 whose remaining atoms another calculation also reached, a fifth were over 10% lower with the rest in its lowest known form. RPBE's removal energies can be far below the others'. In one test each on Si, TiN and HfO₂, relaxing the slabs in RPBE at its own volume raised them by 1, 5 and 19% (up to 0.65 eV), which closed under a fifth of that difference. A second search, twice as hard and from another seed, ended over 0.05 eV a cell above or below the first in 3 of 78 plain overlayers, and in 33 of 76 rebuilt layers. Those 33 differed by a median 3% of the mean reaction energy (0.04 eV), and four by over 10%. On the same structures and one k-point, VASP differed from our DFT code by a mean 0.7% in both 173 reaction energies (0.01 eV) and 100 removal energies (0.03 eV).", "lowest_structure_in_r²SCAN+rVV10": "The added atoms lie on the surface, and break none of its back bonds.", "reaction_energies_eV (negative is downhill)": [{"reaction": "Br(surface) + HF(g) → F(surface) + HBr(g)", "mean_from_the_starting_surface": {"r²SCAN+rVV10": -0.12, "RPBE": -0.24, "rev-vdW-DF2": -0.09, "HSE06": -0.16}, "methods_on_its_sign": "they agree", "mean_from_6_to_8_in_the_cell": {"r²SCAN+rVV10": -0.09, "RPBE": -0.15, "rev-vdW-DF2": -0.06, "HSE06": -0.12}}, {"reaction": "Br(surface) + 1/2 F₂(g) → F(surface) + 1/2 Br₂(g)", "mean_from_the_starting_surface": {"r²SCAN+rVV10": -2.41, "RPBE": -2.47, "rev-vdW-DF2": -2.35, "HSE06": -2.53}, "methods_on_its_sign": "they agree"}], "taking_off_an_atom": {"about": "The energy to take one atom of the surface into the gas, alone or with ligands from within 5 Å. PET-MAD-S ranked up to 12 unlike atoms that have enough within that reach, mostly with only their own and the nearest others, and DFT relaxed what the easiest of those left behind. That had no further search, so each value is an upper bound on its reaction's energy in this cell. A lone atom was taken from a modified site. Bonds and moves are net changes, since a like atom can drop into the hole. Only these products were tried.", "from_this_surface": [{"leaves_as": "SiF(g)", "its_unpaired_electrons_in_r²SCAN+rVV10": 1, "energy_eV": {"r²SCAN+rVV10": 6.08, "RPBE": 5.12, "rev-vdW-DF2": 5.54, "HSE06": 5.99}, "methods_on_the_sign": "they agree", "bonds_cut": {"Si–Si": 3}, "its_ligands": "It had 1 of its 1 ligand already.", "atoms_tried": 3, "largest_move_of_the_rest_Å": 1.41}, {"leaves_as": "SiF₂(g)", "its_unpaired_electrons_in_r²SCAN+rVV10": 0, "energy_eV": {"r²SCAN+rVV10": 4.92, "RPBE": 3.71, "rev-vdW-DF2": 4.12, "HSE06": 4.66}, "methods_on_the_sign": "they agree", "bonds_cut": {"Si–Si": 3, "Si–F": 1}, "its_ligands": "It had 1 of its 2 ligands, and took 1 from other atoms.", "atoms_tried": 3, "largest_move_of_the_rest_Å": 0.42}, {"leaves_as": "SiF₄(g)", "its_unpaired_electrons_in_r²SCAN+rVV10": 0, "energy_eV": {"r²SCAN+rVV10": 4.25, "RPBE": 3.32, "rev-vdW-DF2": 3.76, "HSE06": 4.15}, "methods_on_the_sign": "they agree", "bonds_cut": {"Si–Si": 3, "Si–F": 3}, "its_ligands": "It had 1 of its 4 ligands, and took 3 from other atoms.", "atoms_tried": 3, "largest_move_of_the_rest_Å": 0.61}], "from_the_starting_surface": [{"leaves_as": "SiBr(g)", "its_unpaired_electrons_in_r²SCAN+rVV10": 1, "energy_eV": {"r²SCAN+rVV10": 6.14, "RPBE": 4.78, "rev-vdW-DF2": 5.68, "HSE06": 5.77}, "methods_on_the_sign": "they agree", "bonds_cut": {"Si–Si": 3}, "its_ligands": "It had 1 of its 1 ligand already.", "atoms_tried": 2, "largest_move_of_the_rest_Å": 1.47}]}, "the_modified_layer": {"about": "All in r²SCAN+rVV10, as means over each group. For the surface's own atoms, two numbers are the values before and after the modification. Bonds are judged by distance. A back bond joins two of the starting surface's atoms, other than H and terminal groups, and counts as broken once it's 25% longer or another atom has gone into it. ICOHP (more negative for a stronger covalent bond, and not a bond energy) and the bond order ICOBI come from our DFT code's own, still provisional projection, and compare only between bonds of the same elements. Bader's charges are left out where their basins are in doubt. Löwdin's depend on the projection, and show only trends.", "added_atoms": [{"atoms": "8 F, bonded to 1 Si", "height_over_those_Å": 1.5, "Bader_charge_e": -0.87, "Löwdin_charge_e": -0.46, "F–Si": {"length_Å": 1.601, "ICOHP_eV": -8.17, "ICOBI": 0.67}}], "lowest_and_highest_added_atom_over_the_starting_top_Å": [-0.6, -0.6], "mean_distance_to_the_nearest_like_added_atom_Å": {"F": 3.52}, "the_surface's_atoms": [{"atoms": "8 Si, bonded to 1 F of the added atoms", "rise_Å": -0.01, "Bader_charge_e": [0.64, 0.89], "change_of_Löwdin_charge_e": 0.4, "back_bonds_an_atom": {"before": 3.0, "kept": 3.0}, "kept_back_bonds": {"to": "Si", "length_Å": [2.375, 2.377], "ICOHP_eV": [-5.28, -5.5], "ICOBI": [0.878, 0.877]}}], "broken_back_bonds_in_the_cell": 0}, "levels_eV": {"about": "The edges are the highest filled and lowest empty levels on the mesh, from the vacuum over the top face. The whole slab's are often states of its untreated back, so the upper half's take only levels with a third or more of their weight above about the starting slab's middle, and can jump by 1 eV or more as a level crosses that share. They are a thin slab's, which may be surface states, and aren't the bulk's ionisation energy or electron affinity.", "edges": {"r²SCAN+rVV10": {"before": {"whole_slab": [-5.92, -4.67], "upper_half": [-5.92, -4.67]}, "after": {"whole_slab": [-6.71, -5.48], "upper_half": [-6.71, -5.48]}}, "HSE06": {"before": {"whole_slab": [-6.23, -4.54], "upper_half": [-6.23, -4.54]}, "after": {"whole_slab": [-7.08, -5.41], "upper_half": [-7.08, -5.41]}}}, "rise_of_the_vacuum_level_over_the_held_atoms'_potential": {"r²SCAN+rVV10": 0.76, "RPBE": 0.78, "rev-vdW-DF2": 0.8, "HSE06": 0.82}}, "other_structures": {"others_that_r²SCAN+rVV10_relaxed_to_within_0.01_to_0.2_eV_a_cell": 0}, "structure": {"about": "Relaxed in r²SCAN+rVV10, in Cartesian Å, and without its 56 deepest atoms.", "cell": [[10.872, 0.0, 0.0], [0.0, 10.872, 0.0], [0.0, 0.0, 31.0]], "added": ["F 0.11 2.61 12.43", "F 2.83 5.32 12.43", "F 8.27 10.76 12.43", "F 5.55 8.04 12.43", "F 2.60 0.11 12.43", "F 8.04 5.55 12.43", "F 10.76 8.27 12.43", "F 5.32 2.83 12.43"], "others": ["Si 3.22 4.93 10.93", "Si 5.94 7.65 10.93", "Si 8.66 10.37 10.93", "Si 0.50 2.22 10.93", "Si 2.22 0.50 10.93", "Si 4.93 3.22 10.93", "Si 7.65 5.94 10.93", "Si 10.37 8.66 10.93", "Si 4.13 6.74 9.73", "Si 6.85 9.46 9.73", "Si 9.57 1.30 9.73", "Si 1.41 4.02 9.73", "Si 4.02 1.42 9.72", "Si 6.74 4.13 9.72", "Si 9.46 6.85 9.72", "Si 1.30 9.57 9.72"]}, "beyond_DFT": {"method": "The RPA is exact exchange and the random-phase approximation's correlation on PBEsol's orbitals, in our DFT code, as single points without spin on the r²SCAN+rVV10 structures, and rSE adds renormalised single excitations. The slabs have one shifted k-point, or 2×2 where that needed a large correction, and 10 Å or more of vacuum, and the response a cutoff of 200 eV, with our DFT code's own corrections for the mesh and that cutoff. A 2×2 mesh moved three such energies by at most 2%, and six with large corrections by 1 to 22% (about 0.02 eV at most). 400 eV moved three on Si(100) by about 1%. These values haven't been checked against measurements.", "k_mesh": "1×1", "reaction": "Br(surface) + HF(g) → F(surface) + HBr(g)", "mean_from_the_starting_surface_eV": {"RPA": -0.07, "RPA+rSE": -0.19}}, "run_times": ["r²SCAN+rVV10 relaxation of the starting surface in our DFT code, with other functionals' single points (80 atoms): 328 s on 16 vCPUs (AMD EPYC).", "r²SCAN+rVV10 relaxations of a gas in our DFT code, with other functionals' single points, 8 runs (2 to 5 atoms): 69 to 1,851 s each on 8 vCPUs (AMD EPYC).", "relaxations with the treatment undone, on the learned potential PET-MAD-S (1.6): 192 s on 16 vCPUs (Intel Xeon).", "r²SCAN+rVV10 relaxations of the surfaces that products leave behind, in our DFT code, with other functionals' single points, 4 runs (75 to 78 atoms): 2,050 to 5,474 s each on 16 vCPUs (AMD EPYC, Intel Xeon).", "HSE06 single points in our DFT code, from r²SCAN+rVV10's states, 3 runs (75 to 80 atoms): 43 to 89 s each on one H100.", "basin hopping on the learned potentials PET-MAD-XS and PET-MAD-S (1.6), 2 runs (80 atoms): 1,201 to 1,358 s each on 16 vCPUs (AMD EPYC, Intel Xeon).", "r²SCAN+rVV10 relaxations of a coverage's candidates in our DFT code, with other functionals' single points (80 atoms): 1,046 s on 16 vCPUs (AMD EPYC).", "relaxations with a learned potential, and not DFT, 2 runs (80 atoms): 1 s each on one shared H100.", "the RPA on PBEsol's orbitals, in our DFT code, 2 runs (80 atoms): 35 s each on one H100.", "the RPA on PBEsol's orbitals, in our DFT code, 2 runs (2 atoms): 10 to 13 s each on one H200."]}